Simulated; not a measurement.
{"formula": "UB2", "space_group": "P6/mmm", "property": "relaxed structure and ground state", "method": {"name": "r²SCAN+D4", "program": "dft", "in_general": "The crystal is relaxed with density functional theory in a plane-wave PAW code, using r²SCAN+D4, with spin. That is r²SCAN, a meta-GGA functional, with the D4 correction for dispersion forces. DFT starts from a learned potential's guess (PET-MAD or PET-OMat) where that lies near the starting structure, and from the starting structure too where the guess goes far. A few collinear magnetic orders are tried wherever a moment survives, and the relaxation keeps the starting symmetry unless such an order lowers it. All this is at 0 K, for perfectly ordered crystals, without zero-point energy, spin–orbit coupling or a Hubbard U. D4 adds an attraction between pairs of atoms, whose strength goes by their elements, their numbers of neighbours and their estimated charges, and a term for triples. For many elements the pairs' strength can change abruptly with the number of neighbours, which put steps of up to 40 meV per atom in the energies of their measured crystals as we scaled the cells. Such steps turned up with Be, Na, Mg, K, Ca, Cr, Mn, Fe, Co, Ni, Rb, Sr, Tc, Ru, Pd, In, Sn, Cs, Ba, Eu, Re, Os, Tl and Pb, though seldom with some of them. Smaller ones, of up to about 7 meV per atom, also turned up with some of the other elements, most often Mo and W.", "caveats": ["The moments on uranium are the spins alone, without the orbital moment, which opposes the spin and is usually as large or larger. The real moments on uranium, and their order, may be quite different, and in many such metals they vanish.", "Spin–orbit coupling, which is left out, splits the 5f bands of uranium, and DFT can miss strong correlation in them, so the real states at the Fermi level may be quite different.", "In our tests, r²SCAN's volumes for metals with moments on uranium ran from 4% too small to 7% too large."]}, "notes": ["A partly filled 5f shell has several states in r²SCAN, and a calculation can end in one that is up to 0.1 eV per atom above the lowest, with another gap and another ranking of the magnetic orders. In our tests, r²SCAN's volumes for metals with moments on uranium ran from 4% too small to 7% too large.", "The moments on uranium are the spins alone, without the orbital moment, which opposes the spin and is usually as large or larger. The real moments on uranium, and their order, may be quite different, and in many such metals they vanish.", "Uranium has no stable isotope, so this crystal is radioactive."], "caution": "Some of these results are doubtful; see the notes after them.", "structure": {"cell": {"a": 3.075, "c": 4.038}, "sites": [["U", "1a", 0, 0, 0], ["B", "2d", "1/3", "2/3", 0.5]], "relaxed_in": "r²SCAN+D4", "starting_structure": "a measured one from the Crystallography Open Database", "before_relaxation": {"space_group": "P6/mmm", "cell": {"a": 3.13, "c": 3.989}, "sites": [["U", "1a", 0, 0, 0], ["B", "2d", "1/3", "2/3", 0.5]]}}, "values": {"volume_Å3_per_atom": 11.03, "density_g_per_cm3": 13.03, "formation_energy_eV_per_atom": -0.618, "band_gap_eV": 0.0, "magnetic_order": "ferromagnetic", "net_spin_moment_μB_per_formula_unit": 1.17, "largest_atomic_spin_moment_μB": 0.99}, "measured": ["Measured at an unlisted temperature: a = 3.130 Å and c = 3.989 Å (Toth et al., Monatshefte für Chemie - Chemical Monthly, 1961; COD 1510847). The relaxed volume is 2.3% smaller."], "notes_on_the_results": {"notes": ["Relaxed UB₂: space group P6/mmm, 3 atoms in the primitive cell, 11.03 Å³ per atom, 13.03 g/cm³", "Neighbours: U has 12 B at 2.69 Å and 6 U at 3.08 Å. B has 3 B at 1.78 Å and 6 U at 2.69 Å.", "Formation energy: −0.618 eV per atom, from α-U (space group Cmcm) and α-rhombohedral B (space group R-3m).", "Magnetism: undecided, since the lowest states are too close to rank with confidence. One has opposed spins and no net moment, and the results here are for another, which is ferromagnetic, with a net moment of 1.17 μB per formula unit (μ₀M = 0.413 T). The moments within atomic spheres, whose radii are about 0.4 of each atom's shortest bond and so grow with it, are U 0.99 μB.", "This is the lowest state found from nine collinear starts. On the structure relaxed from parallel spins, rougher runs with fewer k-points give the states these energies in meV per U, by the share of U–U pairs that are opposed: parallel, 0; none at 3.07 Å and all at 4.04 Å, +8.1; 1/3 at 3.07 Å and none at 4.04 Å (0.7 μB on U), +24; 1/3 at 3.07 Å and all at 4.04 Å (0.6 μB on U), +26. With each relaxed and with the full k-points, the best other state lies 2.2 meV per U higher. The list leaves out further states, from +32 up.", "Band gap (r²SCAN+D4): none, so it is a metal. The density of states at the Fermi level, averaged over about 0.1 eV, is 0.68 per eV per atom. Its spin polarisation is 19%, in favour of the majority spin. Spin–orbit coupling, which is left out, splits the 5f bands of uranium, and DFT can miss strong correlation in them, so the real states at the Fermi level may be quite different."]}, "run_times": {"this_calculation": ["r²SCAN+D4 single point, 10 runs: from 2 s (3 atoms, 1,296 k-points, light settings) to 49 s (12 atoms, 324 k-points, spin-polarised, light settings) on 4 vCPUs (AMD EPYC), summing to 2.3 min.", "r²SCAN+D4 single point, 4 runs (spin-polarised): from 10 s (12 atoms, 360 k-points, light settings) to 27 s (12 atoms, 648 k-points) on 16 vCPUs (AMD EPYC), summing to 64 s.", "r²SCAN+D4 relaxation (3 atoms, 1,296 k-points, spin-polarised, 5 steps): 20 s on 4 vCPUs (AMD EPYC).", "r²SCAN+D4 relaxation, 4 runs (spin-polarised): from 27 s (3 atoms, 8,712 k-points, 5 steps) to 55 s (12 atoms, 288 k-points, 7 steps) on 16 vCPUs, summing to 2.5 min.", "r²SCAN+D4 single point with band energies (3 atoms, 8,712 k-points, bands at 444 k-points, spin-polarised): 31 s on 4 vCPUs (AMD EPYC).", "Together these used 70 vCPU-minutes."]}}